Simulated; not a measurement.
{"formula": "SiC", "space_group": "P3m1", "property": "point defect", "of": {"defect": "Al on C's site", "site": ["C", "1c", "2/3", "1/3", 0.9503]}, "method": {"name": "r²SCAN supercell at one k-point, searched from several starting structures in PBEsol, corrected for its size, and set against HSE06's band edges", "program": "VASP 6.6.1, with our DFT code for the band edges and the permittivity, our DFT code for the search for higher spins, and pydefect 0.10.1 for the correction", "known_error": "Twenty-four acceptors' levels were 0.26 eV from measured ones on average, and mostly too deep; formation energies were 0.5 eV off for Schottky and Frenkel pairs, nearly all in halides, and a like calculation of neutral oxygen vacancies was 0.8 eV off."}, "notes": ["The remaining notes are on the crystal's structure and ground state.", "The gap in r²SCAN is typically 20 to 30% too narrow, by our tests."], "caution": "Some of these results are doubtful; see the notes after them.", "values": {"host_band_gap_eV": 2.63, "stable_charges": null, "transition_levels": [{"charges": "+3/+2", "above_valence_band_eV": null, "below_conduction_band_eV": null}, {"charges": "+2/+1", "above_valence_band_eV": null, "below_conduction_band_eV": null}, {"charges": "+1/0", "above_valence_band_eV": 1.44, "below_conduction_band_eV": 1.19}, {"charges": "0/-1", "above_valence_band_eV": 2.0, "below_conduction_band_eV": 0.64}], "formation_energy_with_fermi_level_at_valence_band_top_eV": {"+3": 4.19, "+2": null, "+1": 5.87, "0": 7.32, "-1": 9.31}, "formation_energy_with_fermi_level_in_mid_gap_eV": 7.19, "growth_for_these_energies": {"favours_the_defect": "most", "chemical_potentials_from_elements_at_0_K_eV": {"Al": 0.0, "C": -0.6}, "in_equilibrium_with": ["elemental Al", "elemental Si"]}, "unpaired_electrons": {"+3": 2, "+2": 3, "+1": 2, "0": 1, "-1": 0}, "capture_of_a_carrier": {"charge_before": -1, "captures": "hole", "zero_phonon_line_eV": 2.0, "relaxation_energy_eV": 0.37, "mean_phonon_energy_meV": 78, "huang_rhys_factor": null, "classical_barrier_to_nonradiative_capture_eV": null, "emission_peak_if_radiative_eV": 1.63, "emission_width_at_300_K_eV": 0.42}}, "measured": ["Measured on SiC (6H, P63mc): defect level above the valence band 239 meV (for Al, shallow acceptor).", "Measured on SiC (4H, P63mc): defect level above the valence band 201 meV (for Al, 298 K, acceptor, cubic site).", "Measured on SiC (phase not stated): defect level above the valence band 0.275 eV (for Al, acceptor).", "Measured on SiC (4H, P63mc): defect level above the valence band 191 meV (for Al, acceptor, photoluminescence).", "Measured on SiC (phase not stated): defect level above the valence band 0.25 eV (for Al, acceptor).", "Measured on SiC (phase not stated): defect level above the valence band 198 meV, or 0.198 eV (for Al, acceptor, hexagonal site)."], "structure": {"cell": {"a": 3.078, "c": 12.593}, "sites": [["Si", "1a", 0, 0, 0], ["Si", "1a", 0, 0, 0.4005], ["Si", "1b", "1/3", "2/3", 0.2001], ["Si", "1b", "1/3", "2/3", 0.6005], ["Si", "1c", "2/3", "1/3", 0.8003], ["C", "1a", 0, 0, 0.15], ["C", "1a", 0, 0, 0.5509], ["C", "1b", "1/3", "2/3", 0.3505], ["C", "1b", "1/3", "2/3", 0.7505], ["C", "1c", "2/3", "1/3", 0.9503]], "relaxed_in": "r²SCAN", "starting_structure": "a calculated one from the Materials Project"}, "ground_state": {"method": "r²SCAN", "program": "our DFT code", "energy_above_hull_meV_per_atom": 0, "magnetic_order": "none"}, "notes_on_the_results": {"notes": ["Charges from +3 to −1 were calculated, in a supercell of 120 atoms whose images lie 10.7 Å apart. There, at one mean-value k-point, away from Γ, VASP relaxed 21 defect structures with PBEsol, and then, with r²SCAN, the best at each charge that the defect held. A relaxation stops, often at its first step in the second functional, once it is predicted to gain under 4 meV more in the first or 8 meV in the second, and that gain is counted. One that runs out of steps may have up to 50 meV left. The size correction (after Kumagai and Oba) uses a static permittivity of 9.8 to 10.2 by axis. Of three sites it is on the one that is lowest at a charge of −1, by 0.00 and 0.10 eV in PBEsol. Its other charges were started only there, and on another site its levels may differ. Of the five sites that C has, only three were calculated.", "Aligned by the mean electrostatic potential, HSE06's valence-band top lies 0.49 eV below r²SCAN's, and its conduction-band bottom 0.02 eV above r²SCAN's, whose gap is 2.12 eV with the supercell's settings. Unless it is said below, a deep level stays put while those edges move, so its depth changes by that edge's shift.", "At a charge of −1, it has 4 Si at 2.16 Å, where C had 4 Si at 1.89 Å. At a charge of 0, with one unpaired electron and 67% of the atoms' spin on two Si, one Al and two C, it has 4 Si at 2.18 to 2.23 Å, where C had 4 Si at 1.89 Å. At a charge of +1, with two unpaired electrons and 49% of the atoms' spin on one Al and three Si, it has 4 Si at 2.17 to 2.26 Å, where C had 4 Si at 1.89 Å. At a charge of +2, with three unpaired electrons, it has 4 Si at 2.26 Å, where C had 4 Si at 1.89 Å. At a charge of +3, with two unpaired electrons and 52% of the atoms' spin on three Si and one Al, it has 3 C at 2.06 Å and 3 Si at 2.29 Å, where C had 4 Si at 1.89 Å (of which 1 Si is now 3.43 Å away), and lies 1.4 Å off the site.", "Where a closed shell's last filled and first empty orbitals lay close in energy and were at least partly localised, our DFT code relaxed it in r²SCAN both without spin and as a triplet. For the charge of +3, where they lay 0.38 eV apart, the triplet was then relaxed in VASP too, and there it lies 0.22 eV lower than the closed shell, and so takes its place. No state with opposed spins and no net moment was sought.", "At a charge of −1 the defect can capture a hole from the valence-band top, which frees 2.00 eV. The atoms then move, by 0.9 amu^½ Å in mass-weighted distance, and give 0.37 eV to phonons, so the emission peaks at 1.63 eV. Of that relaxation, 0.09 eV is the correction for the cell's size, mostly for the ions' polarisation beyond it. The motion and its forces are only those within the cell. By the forces that set off that motion, the phonons' mean energy is 78 meV. That makes the band 0.40 eV wide at half its height in the cold, and 0.42 eV at 300 K. The classical barrier to capture and the Huang–Rhys factor are too sensitive to the small forces that were left on the initial structure to be given. Any error in HSE06's gap passes into these energies. Stiff modes rule the phonons' mean energy, so a Huang–Rhys factor made from it would be a lower bound. In our tests in GaN, this method's emission peaks were 0.15 to 0.9 eV too low.", "This method gives each carrier all of its band edge's move from r²SCAN to HSE06, or none of it, though a carrier may really take a part. Carriers that several atoms near the defect share are given none, which may leave the calculated state too low at a charge of +2. So the energy at a charge of +2 turns on that, and isn't settled. That leaves the list of stable charges and the levels (+3/+2) and (+2/+1) unsettled.", "These numbers aren't settled, and are only for information. The charges that came out stable are +3, +2, +1, 0 and −1. With the Fermi level at the valence-band top, the formation energy came out at 4.97 eV at a charge of +2. Counted from the valence-band top, the runs put the level (+3/+2) at 0.78 eV and the level (+2/+1) at 0.91 eV.", "The size correction reaches 1.8 eV, so the energy at a charge of +3 is less sure. No charge more positive than +3 was calculated, though it may reach one, so a level may be missing, and the formation energy too high. Each charge's spin was chosen at a k-point that splits degenerate levels, and in PBEsol unless another came close there or a triplet was run as above, so a higher one may be the true one. Only the nearest neighbours are listed, so longer bonds may be left out. HSE06 often makes so wide a gap too narrow, by a few tenths of an eV or, in the widest, by over 2 eV, so levels may lie further from one edge or both than is given, and one just inside the true gap may be missed. The edges' error also passes into the formation energies of charged states, and of those with a shallow or localised carrier.", "Another form of this crystal is 1 meV per atom lower, so this one may be unstable to a distortion that this supercell can't hold.", "The remaining notes are on the crystal's structure and ground state.", "Another structure of this formula is level with the crystal within the error of its estimate. The estimate rests on a stored DFT result in VASP's r²SCAN, shifted by a fit to the scale of our DFT code's r²SCAN. Only the shift depends on a structure that a learned potential relaxed."]}, "run_times": {"this_property": ["Our DFT code, r²SCAN single point (10 atoms, 144 k-points): 7 s on 4 vCPUs (AMD EPYC).", "Our DFT code, HSE06 single point with band energies (10 atoms, 144 k-points, bands at 1 k-point): 27 s on 16 vCPUs (AMD EPYC).", "Our DFT code, r²SCAN single point with band energies (10 atoms, 225 k-points, bands at 4 k-points): 5 s on 4 vCPUs (AMD EPYC).", "Our DFT code, r²SCAN DFPT Γ-point phonons, permittivity and Born charges with their ground state (10 atoms, 144 k-points, further k-points of its own for the field's response): 15 s on 16 vCPUs (AMD EPYC).", "pydefect, finite-size charge corrections, 27 runs: 2 to 3 s each on 4 vCPUs (AMD EPYC), summing to 71 s.", "Our DFT code, r²SCAN relaxation of a supercell's atoms, to compare its spins, 2 runs (120 atoms, 1 k-point): 50 s (3 steps) and 3.0 min (spin-polarised, 5 steps) on 4 vCPUs (Intel Xeon).", "Its runs, timed or not, include those on the perfect crystal, and any on an element, but not those behind its hull of competing phases."]}}